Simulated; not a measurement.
{"formula": "Sn3WO6", "space_group": "C2/c", "property": "infrared spectrum", "method": {"name": "r²SCAN+rVV10, from the harmonic vibrations at Γ and the Born charges, with the response to a field in r²SCAN", "program": "dft", "known_error": "In our tests of r²SCAN on 200 measured infrared and Raman lines of 41 crystals, half of the frequencies were within 1.6% and nine in ten within 7%, soft ones worst, but no intensity was compared with a measurement."}, "notes": ["By symmetry, the optical modes are 30Ag + 30Bg, seen in Raman spectra alone; and 29Au + 28Bu, seen in infrared spectra alone.", "Only a few kinds of bond are examined in naming a mode's motion, so it may also stretch others.", "The lines are at their harmonic, transverse frequencies. Stability away from Γ wasn't calculated. Intensities are areas, averaged over directions and for a mole of the formula as it's written. A relative one has the largest as 100, and is null where symmetry forbids the line. Brackets give the direction of the field that is absorbed. Only the main shares of the kinetic energy are given.", "The values leave out spin–orbit coupling.", "The remaining notes are on the crystal's structure and ground state.", "The gap in r²SCAN+rVV10 is typically 20 to 30% too narrow, by our tests."], "caution": "Some of these results are doubtful; see the notes after them.", "structure": {"cell": {"a": 12.684, "b": 8.04, "c": 13.693, "beta": 111.49}, "sites": [["Sn", "8f", 0.0733, 0.1262, 0.1171], ["Sn", "8f", 0.1624, 0.4364, 0.3721], ["Sn", "8f", 0.1668, 0.1494, 0.8844], ["W", "8f", 0.0792, 0.3689, 0.5913], ["O", "8f", 0.0441, 0.1453, 0.5432], ["O", "8f", 0.0455, 0.4004, 0.0796], ["O", "8f", 0.0634, 0.3568, 0.8799], ["O", "8f", 0.1707, 0.3417, 0.722], ["O", "8f", 0.1869, 0.3926, 0.5307], ["O", "8f", 0.2101, 0.1407, 0.0596]], "relaxed_in": "r²SCAN+rVV10", "starting_structure": "a calculated one from the Materials Project"}, "values": {"infrared_active_lines": 57, "strongest_line_cm-1": 454, "its_intensity_km_per_mol": 1096, "total_intensity_km_per_mol": 11988, "highest_polar_longitudinal_frequency_cm-1": 905, "lines": [{"frequency_cm-1": 21, "symmetry": "Au (∥ b)", "relative_intensity": 0, "raman_active": false, "kinetic_energy": "Sn 60%, W 26%"}, {"frequency_cm-1": 26, "symmetry": "Bu (⊥ b)", "relative_intensity": 0, "raman_active": false, "kinetic_energy": "Sn 50%, W 33%, O 17%"}, {"frequency_cm-1": 43, "symmetry": "Bg", "relative_intensity": null, "raman_active": true, "kinetic_energy": "Sn 80%"}, {"frequency_cm-1": 45, "symmetry": "Bu (⊥ b)", "relative_intensity": 0, "raman_active": false, "kinetic_energy": "Sn 71%, W 15%"}, {"frequency_cm-1": 45, "symmetry": "Au (∥ b)", "relative_intensity": 8, "raman_active": false, "kinetic_energy": "Sn 76%"}, {"frequency_cm-1": 47, "symmetry": "Ag", "relative_intensity": null, "raman_active": true, "kinetic_energy": "Sn 82%"}, {"frequency_cm-1": 56, "symmetry": "Au (∥ b)", "relative_intensity": 4, "raman_active": false, "kinetic_energy": "Sn 73%, W 17%"}, {"frequency_cm-1": 60, "symmetry": "Bg", "relative_intensity": null, "raman_active": true, "kinetic_energy": "Sn 92%"}, {"frequency_cm-1": 64, "symmetry": "Ag", "relative_intensity": null, "raman_active": true, "kinetic_energy": "Sn 94%"}, {"frequency_cm-1": 64, "symmetry": "Bu (⊥ b)", "relative_intensity": 0, "raman_active": false, "kinetic_energy": "Sn 88%"}, {"frequency_cm-1": 71, "symmetry": "Au (∥ b)", "relative_intensity": 0, "raman_active": false, "kinetic_energy": "Sn 77%"}, {"frequency_cm-1": 74, "symmetry": "Bg", "relative_intensity": null, "raman_active": true, "kinetic_energy": "Sn 81%, O 15%"}, {"frequency_cm-1": 74, "symmetry": "Ag", "relative_intensity": null, "raman_active": true, "kinetic_energy": "Sn 76%, O 19%"}, {"frequency_cm-1": 80, "symmetry": "Bu (⊥ b)", "relative_intensity": 5, "raman_active": false, "kinetic_energy": "Sn 69%, O 20%"}, {"frequency_cm-1": 81, "symmetry": "Ag", "relative_intensity": null, "raman_active": true, "kinetic_energy": "Sn 77%, W 16%"}, {"frequency_cm-1": 81, "symmetry": "Au (∥ b)", "relative_intensity": 6, "raman_active": false, "kinetic_energy": "Sn 72%, W 15%"}, {"frequency_cm-1": 83, "symmetry": "Bg", "relative_intensity": null, "raman_active": true, "kinetic_energy": "Sn 74%, W 19%"}, {"frequency_cm-1": 87, "symmetry": "Bu (⊥ b)", "relative_intensity": 2, "raman_active": false, "kinetic_energy": "Sn 88%"}, {"frequency_cm-1": 88, "symmetry": "Au (∥ b)", "relative_intensity": 7, "raman_active": false, "kinetic_energy": "Sn 66%, O 23%"}, {"frequency_cm-1": 91, "symmetry": "Ag", "relative_intensity": null, "raman_active": true, "kinetic_energy": "Sn 66%, W 26%"}, {"frequency_cm-1": 96, "symmetry": "Bg", "relative_intensity": null, "raman_active": true, "kinetic_energy": "Sn 70%, W 22%"}, {"frequency_cm-1": 99, "symmetry": "Bu (⊥ b)", "relative_intensity": 0, "raman_active": false, "kinetic_energy": "Sn 75%, O 19%"}, {"frequency_cm-1": 101, "symmetry": "Bg", "relative_intensity": null, "raman_active": true, "kinetic_energy": "Sn 77%, O 17%"}, {"frequency_cm-1": 103, "symmetry": "Ag", "relative_intensity": null, "raman_active": true, "kinetic_energy": "Sn 43%, W 36%, O 20%"}, {"frequency_cm-1": 105, "symmetry": "Au (∥ b)", "relative_intensity": 3, "raman_active": false, "kinetic_energy": "Sn 71%, W 18%"}, {"frequency_cm-1": 106, "symmetry": "Ag", "relative_intensity": null, "raman_active": true, "kinetic_energy": "Sn 82%"}, {"frequency_cm-1": 113, "symmetry": "Au (∥ b)", "relative_intensity": 21, "raman_active": false, "kinetic_energy": "Sn 61%, O 22%, W 16%"}, {"frequency_cm-1": 115, "symmetry": "Bg", "relative_intensity": null, "raman_active": true, "kinetic_energy": "W 49%, Sn 43%"}, {"frequency_cm-1": 118, "symmetry": "Bu (⊥ b)", "relative_intensity": 11, "raman_active": false, "kinetic_energy": "Sn 49%, O 27%, W 24%"}, {"frequency_cm-1": 126, "symmetry": "Ag", "relative_intensity": null, "raman_active": true, "kinetic_energy": "Sn 68%, W 17%, O 15%"}, {"frequency_cm-1": 126, "symmetry": "Bg", "relative_intensity": null, "raman_active": true, "kinetic_energy": "Sn 66%, W 17%, O 17%"}, {"frequency_cm-1": 135, "symmetry": "Au (∥ b)", "relative_intensity": 15, "raman_active": false, "kinetic_energy": "O 36%, Sn 34%, W 29%"}, {"frequency_cm-1": 138, "symmetry": "Ag", "relative_intensity": null, "raman_active": true, "kinetic_energy": "O 40%, W 33%, Sn 27%"}, {"frequency_cm-1": 141, "symmetry": "Bu (⊥ b)", "relative_intensity": 7, "raman_active": false, "kinetic_energy": "Sn 44%, W 32%, O 23%"}, {"frequency_cm-1": 148, "symmetry": "Bg", "relative_intensity": null, "raman_active": true, "kinetic_energy": "O 39%, W 37%, Sn 24%"}, {"frequency_cm-1": 150, "symmetry": "Bu (⊥ b)", "relative_intensity": 6, "raman_active": false, "kinetic_energy": "Sn 78%, O 15%"}, {"frequency_cm-1": 151, "symmetry": "Au (∥ b)", "relative_intensity": 5, "raman_active": false, "kinetic_energy": "Sn 79%"}, {"frequency_cm-1": 160, "symmetry": "Ag", "relative_intensity": null, "raman_active": true, "kinetic_energy": "Sn 67%, O 17%, W 16%"}, {"frequency_cm-1": 166, "symmetry": "Bg", "relative_intensity": null, "raman_active": true, "kinetic_energy": "Sn 57%, O 22%, W 20%"}, {"frequency_cm-1": 168, "symmetry": "Bg", "relative_intensity": null, "raman_active": true, "kinetic_energy": "Sn 72%, O 19%"}, {"frequency_cm-1": 171, "symmetry": "Ag", "relative_intensity": null, "raman_active": true, "kinetic_energy": "Sn 56%, W 23%, O 21%"}, {"frequency_cm-1": 173, "symmetry": "Bu (⊥ b)", "relative_intensity": 3, "raman_active": false, "kinetic_energy": "O 59%, Sn 39%"}, {"frequency_cm-1": 177, "symmetry": "Au (∥ b)", "relative_intensity": 0, "raman_active": false, "kinetic_energy": "O 79%, Sn 17%"}, {"frequency_cm-1": 186, "symmetry": "Ag", "relative_intensity": null, "raman_active": true, "kinetic_energy": "O 49%, Sn 48%"}, {"frequency_cm-1": 187, "symmetry": "Bg", "relative_intensity": null, "raman_active": true, "kinetic_energy": "O 61%, Sn 32%"}, {"frequency_cm-1": 191, "symmetry": "Au (∥ b)", "relative_intensity": 0, "raman_active": false, "kinetic_energy": "Sn 79%, O 18%"}, {"frequency_cm-1": 194, "symmetry": "Bu (⊥ b)", "relative_intensity": 4, "raman_active": false, "kinetic_energy": "Sn 61%, O 38%"}, {"frequency_cm-1": 195, "symmetry": "Bg", "relative_intensity": null, "raman_active": true, "kinetic_energy": "Sn 58%, O 31%"}, {"frequency_cm-1": 204, "symmetry": "Au (∥ b)", "relative_intensity": 0, "raman_active": false, "kinetic_energy": "O 89%", "motion": "turns WO₅ groups"}, {"frequency_cm-1": 208, "symmetry": "Ag", "relative_intensity": null, "raman_active": true, "kinetic_energy": "O 74%, Sn 24%"}, {"frequency_cm-1": 211, "symmetry": "Bu (⊥ b)", "relative_intensity": 8, "raman_active": false, "kinetic_energy": "O 86%", "motion": "turns WO₅ groups"}, {"frequency_cm-1": 218, "symmetry": "Ag", "relative_intensity": null, "raman_active": true, "kinetic_energy": "Sn 47%, O 43%"}, {"frequency_cm-1": 219, "symmetry": "Au (∥ b)", "relative_intensity": 3, "raman_active": false, "kinetic_energy": "O 57%, Sn 23%, W 20%"}, {"frequency_cm-1": 222, "symmetry": "Bg", "relative_intensity": null, "raman_active": true, "kinetic_energy": "O 65%, Sn 26%"}, {"frequency_cm-1": 225, "symmetry": "Bu (⊥ b)", "relative_intensity": 20, "raman_active": false, "kinetic_energy": "O 62%, Sn 23%"}, {"frequency_cm-1": 239, "symmetry": "Ag", "relative_intensity": null, "raman_active": true, "kinetic_energy": "W 48%, O 38%"}, {"frequency_cm-1": 251, "symmetry": "Bg", "relative_intensity": null, "raman_active": true, "kinetic_energy": "O 50%, W 33%, Sn 17%"}, {"frequency_cm-1": 261, "symmetry": "Bg", "relative_intensity": null, "raman_active": true, "kinetic_energy": "O 93%", "motion": "bends WO₅ groups"}, {"frequency_cm-1": 268, "symmetry": "Bu (⊥ b)", "relative_intensity": 28, "raman_active": false, "kinetic_energy": "O 84%", "motion": "bends WO₅ groups"}, {"frequency_cm-1": 270, "symmetry": "Ag", "relative_intensity": null, "raman_active": true, "kinetic_energy": "O 91%", "motion": "bends WO₅ groups"}, {"frequency_cm-1": 276, "symmetry": "Bg", "relative_intensity": null, "raman_active": true, "kinetic_energy": "O 83%", "motion": "bends WO₅ groups"}, {"frequency_cm-1": 288, "symmetry": "Au (∥ b)", "relative_intensity": 28, "raman_active": false, "kinetic_energy": "O 80%"}, {"frequency_cm-1": 292, "symmetry": "Ag", "relative_intensity": null, "raman_active": true, "kinetic_energy": "O 89%", "motion": "bends WO₅ groups"}, {"frequency_cm-1": 296, "symmetry": "Bu (⊥ b)", "relative_intensity": 38, "raman_active": false, "kinetic_energy": "O 80%"}, {"frequency_cm-1": 302, "symmetry": "Au (∥ b)", "relative_intensity": 7, "raman_active": false, "kinetic_energy": "O 87%", "motion": "bends WO₅ groups"}, {"frequency_cm-1": 311, "symmetry": "Bu (⊥ b)", "relative_intensity": 4, "raman_active": false, "kinetic_energy": "O 90%", "motion": "bends WO₅ groups"}, {"frequency_cm-1": 319, "symmetry": "Bu (⊥ b)", "relative_intensity": 7, "raman_active": false, "kinetic_energy": "O 92%", "motion": "bends WO₅ groups"}, {"frequency_cm-1": 325, "symmetry": "Au (∥ b)", "relative_intensity": 3, "raman_active": false, "kinetic_energy": "O 91%", "motion": "bends WO₅ groups"}, {"frequency_cm-1": 328, "symmetry": "Au (∥ b)", "relative_intensity": 49, "raman_active": false, "kinetic_energy": "O 90%"}, {"frequency_cm-1": 333, "symmetry": "Ag", "relative_intensity": null, "raman_active": true, "kinetic_energy": "O 98%", "motion": "stretches Sn–O"}, {"frequency_cm-1": 334, "symmetry": "Bg", "relative_intensity": null, "raman_active": true, "kinetic_energy": "O 98%", "motion": "stretches Sn–O"}, {"frequency_cm-1": 346, "symmetry": "Bg", "relative_intensity": null, "raman_active": true, "kinetic_energy": "O 97%", "motion": "bends WO₅ groups"}, {"frequency_cm-1": 347, "symmetry": "Bu (⊥ b)", "relative_intensity": 54, "raman_active": false, "kinetic_energy": "O 85%", "motion": "stretches Sn–O"}, {"frequency_cm-1": 348, "symmetry": "Au (∥ b)", "relative_intensity": 0, "raman_active": false, "kinetic_energy": "O 86%", "motion": "stretches Sn–O"}, {"frequency_cm-1": 352, "symmetry": "Ag", "relative_intensity": null, "raman_active": true, "kinetic_energy": "O 97%", "motion": "bends WO₅ groups"}, {"frequency_cm-1": 368, "symmetry": "Bg", "relative_intensity": null, "raman_active": true, "kinetic_energy": "O 92%", "motion": "bends WO₅ groups"}, {"frequency_cm-1": 368, "symmetry": "Ag", "relative_intensity": null, "raman_active": true, "kinetic_energy": "O 92%", "motion": "bends WO₅ groups"}, {"frequency_cm-1": 379, "symmetry": "Bg", "relative_intensity": null, "raman_active": true, "kinetic_energy": "O 96%", "motion": "stretches Sn–O"}, {"frequency_cm-1": 381, "symmetry": "Ag", "relative_intensity": null, "raman_active": true, "kinetic_energy": "O 98%", "motion": "stretches Sn–O"}, {"frequency_cm-1": 383, "symmetry": "Bu (⊥ b)", "relative_intensity": 45, "raman_active": false, "kinetic_energy": "O 93%", "motion": "stretches Sn–O"}, {"frequency_cm-1": 396, "symmetry": "Au (∥ b)", "relative_intensity": 35, "raman_active": false, "kinetic_energy": "O 90%", "motion": "stretches Sn–O"}, {"frequency_cm-1": 399, "symmetry": "Au (∥ b)", "relative_intensity": 0, "raman_active": false, "kinetic_energy": "O 92%", "motion": "bends WO₅ groups"}, {"frequency_cm-1": 402, "symmetry": "Bu (⊥ b)", "relative_intensity": 23, "raman_active": false, "kinetic_energy": "O 89%", "motion": "stretches Sn–O"}, {"frequency_cm-1": 406, "symmetry": "Bg", "relative_intensity": null, "raman_active": true, "kinetic_energy": "O 92%", "motion": "bends WO₅ groups"}, {"frequency_cm-1": 406, "symmetry": "Ag", "relative_intensity": null, "raman_active": true, "kinetic_energy": "O 91%", "motion": "bends WO₅ groups"}, {"frequency_cm-1": 427, "symmetry": "Bu (⊥ b)", "relative_intensity": 44, "raman_active": false, "kinetic_energy": "O 90%", "motion": "stretches Sn–O"}, {"frequency_cm-1": 442, "symmetry": "Bg", "relative_intensity": null, "raman_active": true, "kinetic_energy": "O 97%", "motion": "bends WO₅ groups"}, {"frequency_cm-1": 442, "symmetry": "Ag", "relative_intensity": null, "raman_active": true, "kinetic_energy": "O 97%", "motion": "bends WO₅ groups"}, {"frequency_cm-1": 447, "symmetry": "Au (∥ b)", "relative_intensity": 0, "raman_active": false, "kinetic_energy": "O 97%", "motion": "stretches Sn–O"}, {"frequency_cm-1": 448, "symmetry": "Bu (⊥ b)", "relative_intensity": 46, "raman_active": false, "kinetic_energy": "O 97%", "motion": "stretches Sn–O"}, {"frequency_cm-1": 454, "symmetry": "Au (∥ b)", "relative_intensity": 100, "raman_active": false, "kinetic_energy": "O 89%", "motion": "stretches Sn–O"}, {"frequency_cm-1": 455, "symmetry": "Ag", "relative_intensity": null, "raman_active": true, "kinetic_energy": "O 96%", "motion": "stretches Sn–O"}, {"frequency_cm-1": 458, "symmetry": "Bg", "relative_intensity": null, "raman_active": true, "kinetic_energy": "O 96%", "motion": "stretches Sn–O"}, {"frequency_cm-1": 508, "symmetry": "Bu (⊥ b)", "relative_intensity": 10, "raman_active": false, "kinetic_energy": "O 94%", "motion": "stretches Sn–O"}, {"frequency_cm-1": 510, "symmetry": "Au (∥ b)", "relative_intensity": 100, "raman_active": false, "kinetic_energy": "O 94%", "motion": "bends WO₅ groups"}, {"frequency_cm-1": 523, "symmetry": "Ag", "relative_intensity": null, "raman_active": true, "kinetic_energy": "O 95%", "motion": "bends WO₅ groups"}, {"frequency_cm-1": 523, "symmetry": "Bg", "relative_intensity": null, "raman_active": true, "kinetic_energy": "O 95%", "motion": "bends WO₅ groups"}, {"frequency_cm-1": 552, "symmetry": "Bu (⊥ b)", "relative_intensity": 26, "raman_active": false, "kinetic_energy": "O 95%", "motion": "stretches Sn–O"}, {"frequency_cm-1": 567, "symmetry": "Au (∥ b)", "relative_intensity": 31, "raman_active": false, "kinetic_energy": "O 95%", "motion": "stretches Sn–O"}, {"frequency_cm-1": 576, "symmetry": "Ag", "relative_intensity": null, "raman_active": true, "kinetic_energy": "O 97%", "motion": "stretches W–O antisymmetrically"}, {"frequency_cm-1": 579, "symmetry": "Bg", "relative_intensity": null, "raman_active": true, "kinetic_energy": "O 97%", "motion": "stretches W–O antisymmetrically"}, {"frequency_cm-1": 595, "symmetry": "Au (∥ b)", "relative_intensity": 3, "raman_active": false, "kinetic_energy": "O 99%", "motion": "stretches W–O antisymmetrically"}, {"frequency_cm-1": 599, "symmetry": "Bu (⊥ b)", "relative_intensity": 44, "raman_active": false, "kinetic_energy": "O 98%", "motion": "stretches W–O antisymmetrically"}, {"frequency_cm-1": 616, "symmetry": "Bg", "relative_intensity": null, "raman_active": true, "kinetic_energy": "O 96%", "motion": "stretches W–O antisymmetrically"}, {"frequency_cm-1": 617, "symmetry": "Ag", "relative_intensity": null, "raman_active": true, "kinetic_energy": "O 96%", "motion": "stretches W–O antisymmetrically"}, {"frequency_cm-1": 653, "symmetry": "Au (∥ b)", "relative_intensity": 10, "raman_active": false, "kinetic_energy": "O 96%", "motion": "stretches W–O antisymmetrically"}, {"frequency_cm-1": 655, "symmetry": "Bu (⊥ b)", "relative_intensity": 92, "raman_active": false, "kinetic_energy": "O 95%", "motion": "stretches W–O antisymmetrically"}, {"frequency_cm-1": 670, "symmetry": "Ag", "relative_intensity": null, "raman_active": true, "kinetic_energy": "O 98%", "motion": "stretches W–O antisymmetrically"}, {"frequency_cm-1": 676, "symmetry": "Bg", "relative_intensity": null, "raman_active": true, "kinetic_energy": "O 98%", "motion": "stretches W–O antisymmetrically"}, {"frequency_cm-1": 752, "symmetry": "Ag", "relative_intensity": null, "raman_active": true, "kinetic_energy": "O 93%", "motion": "stretches W–O"}, {"frequency_cm-1": 763, "symmetry": "Bu (⊥ b)", "relative_intensity": 84, "raman_active": false, "kinetic_energy": "O 94%", "motion": "stretches W–O"}, {"frequency_cm-1": 785, "symmetry": "Au (∥ b)", "relative_intensity": 5, "raman_active": false, "kinetic_energy": "O 92%", "motion": "stretches W–O"}, {"frequency_cm-1": 791, "symmetry": "Bg", "relative_intensity": null, "raman_active": true, "kinetic_energy": "O 95%", "motion": "stretches W–O"}, {"frequency_cm-1": 884, "symmetry": "Au (∥ b)", "relative_intensity": 0, "raman_active": false, "kinetic_energy": "O 97%", "motion": "stretches W–O"}, {"frequency_cm-1": 884, "symmetry": "Bu (⊥ b)", "relative_intensity": 35, "raman_active": false, "kinetic_energy": "O 97%", "motion": "stretches W–O"}, {"frequency_cm-1": 893, "symmetry": "Ag", "relative_intensity": null, "raman_active": true, "kinetic_energy": "O 96%", "motion": "stretches W–O"}, {"frequency_cm-1": 906, "symmetry": "Bg", "relative_intensity": null, "raman_active": true, "kinetic_energy": "O 95%", "motion": "stretches W–O"}]}, "ground_state": {"method": "r²SCAN+rVV10", "program": "dft", "energy_above_hull_meV_per_atom": 35, "magnetic_order": "none"}, "notes_on_the_results": {"notes": ["The second strongest line, at 510 cm⁻¹, is 100% as strong as the strongest, so a small error could make them change places.", "The Born charges, as means over directions and each element's atoms, are 3.13 for Sn, 6.87 for W and −2.71 for O. A line's dipole needn't follow from the mean Born charges, since their principal values run from 2.19 to 4.29 for Sn, from 5.59 to 8.08 for W and from −5.22 to −0.91 for O."]}, "run_times": {"this_property": ["r²SCAN+rVV10 finite-difference Γ-point phonons with their ground state (40 atoms, 30 k-points): 22 min on 16 vCPUs (AMD EPYC).", "r²SCAN DFPT permittivity and Born charges with their ground state (40 atoms, 30 k-points, further k-points of its own for the field's response): 68 s on 16 vCPUs (AMD EPYC).", "Together these used 6.1 vCPU-hours."]}}